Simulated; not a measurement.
{"film": "amorphous InGaZnO₄ of low density (5.24 g/cm³)", "defect": "one added H", "series": "Added H atoms in amorphous InGaZnO₄ of low density (5.24 g/cm³), from site to site", "method": "Plane-wave PAW DFT in our DFT code, at the one k-point (¼, ¼, ¼) and at the film's own fixed lattice. r²SCAN found the structures, with the middle of a smooth cutoff at 330 eV in the searches and then at 540 eV. HSE06, DD-PBE0 and HISS are single points at those structures, at 510 eV. DD-PBE0 has 1/ε∞ = 0.307 of exact exchange, by the film's calculated ε∞, and HISS is a double range-separated hybrid. An even number of electrons was relaxed without spin, and then tested for a lower magnetic state in r²SCAN, but in the hybrids only at saddles with a narrow gap. \"HSE06, relaxed\" is no single point, but has each structure converged again in HSE06. At each charge DFT relaxed starting structures about the site, and for a full shell that stayed there a learned potential proposed more. The lowest form at the site was taken, which needn't be the lowest in the cell. Where hops were searched, it then settled, step by step, into any lower minimum that it reaches with its electrons kept, either over less than 0.2 eV or, if that minimum is no hop away, by a way no higher than its lowest hop. Values are for the settled form unless they say otherwise. H was searched throughout one sphere, of radius 3.5 Å about an O, so its forms lie at different places. At +1 it's a hydroxyl. At −1 it was searched as H⁻ on metal, and separately as a hydroxyl beside two electrons that metals trap within 4.2 Å of the H, and a level takes the lower of those in each method unless it says otherwise. That second search mostly began by drawing two metals together as the O between them made way. It had no learned potential, hops or settling, so how fast its form arises is unknown, and charge 0 wasn't started from it. A formation energy has the Fermi level at the conduction edge, counts O from ½O₂ and H from ½H₂ at rest, and has Kumagai and Oba's correction for a charge's images. A level (q/q′) is the Fermi level at which those charges tie. Levels are counted from the same method's conduction edge in the perfect cell, with its atoms at rest, so a negative one is in the gap and a positive one in the band. That edge is at Γ, from a 2×2×2 mesh. Electrons that spread over more than a quarter of the atoms are the band's, and give no value. Atoms' shares and charges, lengths and harmonic wavenumbers are r²SCAN's. A free energy adds the ideal gas and three modes for each atom that comes or goes, and no other change in the film's vibrations or edges. To see whether the glass itself had relaxed, each full shell's form was undone, with any missing O put back in the best of up to 25 holes. A form one hop away wasn't, and may include such a gain. It's the end of one of the lowest few hops, and others may end lower. In, Ga and Zn count as bonded to O within 2.65, 2.35 and 2.5 Å, and to H within 2.45, 2.2 and 2.25. A bond to O is broken or made if it passes that by 0.15 Å on both sides. Coordinates are in Å from the O, the vacant site, the H or the middle of two H.", "film's_making": "The film is modelled by 8 cubic, periodic and stoichiometric cells of 168 atoms, with no surface and no hydrogen of their own. A learned potential cooled each from a melt, at 10 K/ps from 1,900 to 700 K, in a swollen box that it then released, which left it less dense, with wider voids. r²SCAN relaxed the cells to zero pressure, though a cube keeps a shear stress of about 1 GPa, and aged them: it put a vacancy (neutral, and +2) or a proton at each O, or a hydride beside each metal atom, relaxed, undid that and relaxed again, and kept any form that was over 0.04 eV lower with no O–O or metal–metal bond. A wider search can still find lower ones. A sputtered or ALD film isn't made so, and its structure may differ.", "known_errors": "At 34 sites r²SCAN's search was repeated with twice the effort and another seed. Of their 60 forms, 49 kept their energy within 0.05 eV. Seven came out lower, by up to 0.4 eV (about 30% of r²SCAN's gap), and four higher, by up to 0.75. Forms in five compositions were relaxed again in cells eight times as large, in r²SCAN at the lower cutoff and with no new search. Some bare vacancies then gave their electrons to the band, and fell by 0.4 to 1.5 eV (30% of r²SCAN's gap or more), so the small cell can hold forms that a film wouldn't. They were all three neutral ones whose filled level lay within 0.3 eV of the conduction edge, three of 13 from there to 0.7, and seven of nine at +1 within 0.6, but none of 13 deeper forms. With electrons kept at the defect, 39 levels moved by 0.05 eV (root mean square; 4% of that gap), and 81 formation energies by 0.06, but 20 others, in which more than five atoms move over 0.5 Å, by 0.18 (15%). At the same structures, 16 r²SCAN levels differed in VASP by 0.04 eV, and 40 formation energies by 0.07 (root mean squares; 3 and 5% of the gap). From each method's conduction edge, 29 levels lay on average 0.57 eV higher in r²SCAN than in the RPA with G₀W₀'s edge, and 0.40 higher in HSE06 (19 and 14% of G₀W₀'s gap). DD-PBE0's and HISS's differed from the RPA's by 2 and 5% of it (root mean squares), though their gaps are 17% wider. Those tests were made before the hydroxyl was searched at −1. With about twice the starts its energy stayed within 0.05 eV at 17 of 24 sites, fell at six, by up to 0.3 eV (about 25% of r²SCAN's gap), and rose at one, by 0.4. A site then also starts from the whole cell's other minima, which lowered about one in eight, by a median of 0.3 eV and up to 1.2. Others may be missed by as much. In cells eight times as large, 20 forms with two electrons trapped beside one H were relaxed again too. Five of the nine whose filled level lay over r²SCAN's conduction edge or within 0.3 eV of it gave them to the band, but none of 11 deeper ones. With their electrons kept, their levels moved by 0.05 eV (root mean square; 3% of r²SCAN's gap). With the hydroxyl, 13 r²SCAN levels differed in VASP by 0.02 eV (2% of the gap), and 11 lay on average 0.57 eV over the RPA's, HSE06's 0.36 over, DD-PBE0's 0.04 under and HISS's 0.06 over (19, 12, 1 and 2% of G₀W₀'s gap). The correction for images puts its whole charge at the H, which by a model of two point charges lowers its level by about 0.02 eV.", "lab_check": "We found no measured thermodynamic level or formation energy of this defect in an amorphous film, so those and their trends with composition are unchecked. r²SCAN and HSE06 make H a shallow donor in crystalline ZnO, In₂O₃ and β-Ga₂O₃, as H or muonium is observed to be, while DD-PBE0 and HISS put its (+1/−1) level 0.3 eV under β-Ga₂O₃'s conduction edge. In dense amorphous InGaZnO₄ each method makes the lowest H⁺ stabler than the lowest H⁻ up to the conduction edge, in all eight cells, and in HSE06 no neutral atom was stable at any of 58 sites, as measured carriers and muons imply. A hydroxyl beside two trapped electrons, which was searched after that check, is stabler than the cell's lowest H⁺ at the edge in one of them in DD-PBE0 and HISS, and in none in r²SCAN or HSE06. With no bar set, H⁻'s filled level there (at the 50 or so sites where it stood out from the valence band) was on average 27% shallower in HSE06 than a measured state that grows with H but may be OH's, and 3 to 6% deeper in HISS and DD-PBE0. Five of hydrogen's harmonic wavenumbers in crystalline ZnO and In₂O₃ were 5.3% from measured ones in r²SCAN (root mean square, with the stretches' anharmonicity taken out), which just misses our bar of 5%. HSE06's gap of amorphous InGaZnO₄ is 21% under measured ones, and DD-PBE0's and HISS's are 8 to 9% over.", "cell": {"atoms": "In24 Ga24 Zn24 O96", "side_Å": 13.11, "film's_density_g/cm³": 5.24}, "site": "cell 2, site 101, an O that was chosen at random, apart from its cell's others", "cell's_gap_eV": {"r²SCAN": 1.27, "HSE06": 2.42, "DD-PBE0": 3.67, "HISS": 3.29, "HSE06, relaxed": 2.49}, "calculated_static_permittivity_in_the_correction": 10.0, "charges": [{"charge": "+1", "starting_structures": "57, of which 10 went to another place or bonding", "hydrogen_is": "a hydroxyl", "hydrogen": [{"nearest_O_Å": 0.981, "next_O_Å": 1.69, "between_those_O_Å": 2.66, "nearest_O's_metals": "Ga at 2.02 Å (5 O), In at 2.06 Å (5 O)", "Bader_charge_e": 0.62}], "from_the_chosen_site_Å": 2.81, "film's_change": {"furthest_move": "Zn by 0.85 Å", "move_over_0.5_Å": "1 Zn", "bonds_broken": "2 Zn–O", "bonds_made": "2 Zn–O"}, "atoms_within_3.5_Å_xyz": "H 0.00 0.00 0.00; O 0.92 0.23 -0.24; O -1.63 -0.09 0.40; Ga -2.02 -0.38 -1.38; Ga 1.85 1.43 1.10; Zn -1.51 1.64 1.35; In 1.24 1.18 -2.04; O -0.37 -2.57 0.91; O -0.76 0.07 -2.72; O 0.28 2.03 2.03; Ga -1.98 -1.69 1.33; O 2.31 -0.18 1.92; In 1.34 -1.94 1.97; O 2.32 2.35 -0.51; O -1.89 2.81 -0.14; O -2.15 -2.22 -1.61", "H's_wavenumbers_cm⁻¹": [3336, 1106, 784], "formation_energy_eV": {"r²SCAN": -0.88, "HSE06": -0.71, "DD-PBE0": -0.2, "HISS": -0.34, "HSE06, relaxed": -0.65}, "of_which_the_images'_correction_in_r²SCAN_eV": 0.13, "to_add_for_a_free_energy_eV": {"for its H, against 0.05 bar of H₂": {"100 °C": 0.44, "250 °C": 0.57}}}, {"charge": "0", "searched_without": "any start from the hydroxyl beside trapped electrons, which with one electron may be a form too, and the lowest", "starting_structures": "2, of which 2 gave electrons to the conduction band", "no_form": "r²SCAN found none here, and the hybrids weren't tried."}, {"charge": "−1", "searched_as": "H⁻ on metal", "starting_structures": "45, of which 7 went to another place or bonding and 6 gave electrons to the conduction band", "hydrogen_is": "H on metal", "hydrogen": [{"nearest_O_Å": 2.53, "its_metals": "Zn at 1.60 Å (3 O), Zn at 1.73 Å (4 O)", "Bader_charge_e": -0.43}], "from_the_chosen_site_Å": 2.4, "film's_change": {"furthest_move": "Zn by 0.78 Å", "move_over_0.5_Å": "1 Zn", "bonds_broken": "2 Zn–O", "bonds_made": "1 Zn–O"}, "atoms_within_3.5_Å_xyz": "H 0.00 0.00 0.00; Zn -0.69 -1.07 0.98; Zn 1.22 1.16 -0.40; O -0.17 0.29 -2.51; O -0.99 0.51 2.29; O 2.34 -0.37 -0.98; O -0.35 2.55 -0.21; Ga -1.54 1.91 1.13; O 0.41 -2.71 -0.91; O 2.28 1.32 1.33; O -2.22 -1.96 0.09; Zn -0.82 2.11 -2.07; In 1.22 -1.42 -2.44; O 0.26 -2.27 2.15; O -2.95 1.11 0.09", "H's_wavenumbers_cm⁻¹": [1822, 752, 624], "highest_filled_Kohn–Sham_level_with_over_8%_on_H,_where_near_or_over_the_valence_edge_eV": {"r²SCAN": -0.74, "HSE06": -1.69, "DD-PBE0": -2.88, "HISS": -2.46, "HSE06, relaxed": -1.76}, "formation_energy_eV": {"r²SCAN": 1.22, "HSE06": 1.14, "DD-PBE0": 0.64, "HISS": 0.84, "HSE06, relaxed": 1.09}, "of_which_the_images'_correction_in_r²SCAN_eV": 0.12, "to_add_for_a_free_energy_eV": {"for its H, against 0.05 bar of H₂": {"100 °C": 0.31, "250 °C": 0.43}}}, {"charge": "−1", "searched_as": "a hydroxyl beside two trapped electrons", "starting_structures": "90, of which 10 went to another place or bonding, 35 gave electrons to the conduction band and 7 trapped their charge elsewhere in the film", "hydrogen_is": "a hydroxyl", "hydrogen": [{"nearest_O_Å": 0.978, "next_O_Å": 1.82, "between_those_O_Å": 2.76, "nearest_O's_metals": "Zn at 1.97 Å (5 O), In at 2.14 Å (6 O)", "Bader_charge_e": 0.6}], "trapped_electrons": {"of_the_highest_filled_level": "In with 3 O has 38% (and gains 0.87 e)"}, "from_the_chosen_site_Å": 3.07, "film's_change": {"furthest_move": "O by 2.32 Å", "move_over_0.5_Å": "1 O and 1 In", "bonds_broken": "2 In–O", "bonds_made": "1 In–O and 1 Zn–O"}, "atoms_within_3.5_Å_xyz": "H 0.00 0.00 0.00; O 0.62 0.75 -0.08; O -1.30 -1.19 -0.42; Zn 1.60 0.71 -1.78; In -0.37 2.61 0.31; In -0.19 -2.13 -1.89; O 1.66 -1.33 -2.00; Zn -2.77 -0.26 -1.24; O -2.60 1.58 -0.46; O -1.04 2.11 2.21; In -2.36 -2.10 1.18; O 0.73 2.97 -1.45", "H's_wavenumbers_cm⁻¹": [3461, 1067, 703], "trapped_electrons'_Kohn–Sham_level_eV": {"r²SCAN": 0.2, "HSE06": -0.14, "DD-PBE0": -1.07, "HISS": -0.39}, "formation_energy_eV": {"r²SCAN": 0.49, "HSE06": 0.25, "DD-PBE0": -0.19, "HISS": 0.08}, "of_which_the_images'_correction_in_r²SCAN_eV": 0.15, "to_add_for_a_free_energy_eV": {"for its H, against 0.05 bar of H₂": {"100 °C": 0.44}}, "relaxed_at_+1,_in_r²SCAN_at_the_lower_cutoff": {"over_the_form_given_at_+1_eV": 1.38, "film's_furthest_atom_from_its_first_place_Å": 2.13}}], "level_(+1/−1)_from_the_conduction_edge_eV": {"r²SCAN": 0.68, "HSE06": 0.48, "DD-PBE0": 0.0, "HISS": 0.21}, "that_level_with_each_form_at_−1_eV": {"searched as H⁻ on metal": {"r²SCAN": 1.05, "HSE06": 0.92, "DD-PBE0": 0.42, "HISS": 0.59, "HSE06, relaxed": 0.87}, "searched as a hydroxyl beside two trapped electrons": {"r²SCAN": 0.68, "HSE06": 0.48, "DD-PBE0": 0.0, "HISS": 0.21}}, "stable_charge_at_the_conduction_edge,_before_any_hop": {"r²SCAN": "+1", "HSE06": "+1", "DD-PBE0": "+1", "HISS": "+1"}, "those_methods_agree_on_it": true, "notes": ["In the second form at −1, in r²SCAN and HSE06, the highest filled level lies over the conduction edge or within 0.3 eV of it, so in a larger cell the band may take its electrons.", "In the second form at −1, relaxing in HSE06 led to another structure, with a move of 0.6 Å, so that has no value."], "note_on_the_runs": "A run of rough relaxations has up to four, with the time of all and the steps of the longest.", "run_times": ["rough r²SCAN relaxations of a search, in our DFT code, 33 runs (168 to 169 atoms): 58 to 550 s each on 8 vCPUs (AMD EPYC, Intel Xeon).", "relaxations with a learned potential, and not DFT, 2 runs (169 atoms): 6 to 7 s each on one shared H100.", "r²SCAN relaxation and single point, in our DFT code, 4 runs (168 to 169 atoms): 220 to 274 s each on 8 vCPUs (AMD EPYC, Intel Xeon).", "single points in HSE06, DD-PBE0, HISS, with the search for lower states, in our DFT code, 3 runs (168 to 169 atoms): 38 to 43 s each on one H200.", "HSE06 relaxation and single point, in our DFT code, 3 runs (168 to 169 atoms): 22 to 32 s each on one H200.", "r²SCAN force constants by finite differences, in our DFT code, 3 runs (169 atoms): 196 to 503 s each on 8 vCPUs (AMD EPYC).", "the molecule H₂ in each method, in our DFT code (2 atoms): 47 s on one H200.", "rough r²SCAN relaxations of a search, in our DFT code, 25 runs (168 to 169 atoms): 128 to 2,352 s each on 4 vCPUs (AMD EPYC, Intel Xeon).", "single points in HSE06, DD-PBE0, HISS, with the search for lower states, in our DFT code (169 atoms): 45 s on one H100.", "HSE06 relaxation and single point, in our DFT code (169 atoms): 46 s on one H100.", "single points in r²SCAN, HSE06, DD-PBE0, HISS, with the search for lower states, in our DFT code (168 atoms): 124 s on one H200.", "single points in HSE06, with the search for lower states, in our DFT code (168 atoms): 39 s on one H200."]}